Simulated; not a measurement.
{"formula": "HgAl2S4", "space_group": "I-4", "property": "large polarons", "method": {"name": "r²SCAN, by Fröhlich's model and Feynman's solution of it, from the band masses, the Born charges and the vibrations at Γ", "program": "dft", "known_error": "In our tests on six simple semiconductors and halides, the electrons' coupling lay within 20% of the value that follows from measurements in five (listed by Devreese, arXiv:cond-mat/0004497) and was half of it in CuCl (whose measured phonon we took from memory), and holes, edges of d or f bands and compounds of Pb, Bi or Po weren't tested."}, "notes": ["Spin–orbit coupling is left out. Where an edge is made of the levels of Hg, other than s levels, it can change that carrier's mass severalfold, and the other values change with the mass.", "Masses are in electron masses, at the polar phonons' energy from each band edge, and α is the Fröhlich coupling. The model leaves out short-range forces, which can trap a carrier whatever its α.", "Here k is in the reciprocal vectors of the cell that is given.", "The remaining notes are on the crystal's structure and ground state.", "The gap in r²SCAN is typically 20 to 30% too narrow, by our tests."], "values": {"electron_frohlich_coupling": 1.13, "electron_polaron_binding_meV": 33, "electron_polaron_mass_m_e": 0.34, "hole_frohlich_coupling": 2.88, "hole_polaron_binding_meV": 86, "hole_polaron_mass_m_e": 3.3, "mean_longitudinal_polar_phonon_meV": 29}, "structure": {"cell": {"a": 5.581, "c": 10.233}, "sites": [["Hg", "2a", 0, 0, 0], ["Al", "2b", 0, 0, 0.5], ["Al", "2c", 0, 0.5, 0.25], ["S", "8g", 0.2331, 0.2199, 0.6352]], "relaxed_in": "r²SCAN", "starting_structure": "a measured one from the Crystallography Open Database"}, "ground_state": {"method": "r²SCAN", "program": "dft", "energy_above_hull_meV_per_atom": 0, "magnetic_order": "none"}, "notes_on_the_results": {"notes": ["ε∞ is 5.26 and ε₀ is 9.94, and 1/ε∞ − 1/ε₀, as a mean over directions, is 0.0894. The longitudinal polar modes that screen most lie between 9 and 61 meV. One mean stands for them only roughly.", "Electrons, at Γ: the conductivity mass is 0.28, and α uses ⟨√m⟩² = 0.28. Summed over the polar modes, α is 1.13, and with a mean phonon of 29 meV the length √(ħ/2mω) is 21.7 Å. The polaron is bound by 33.0 meV, and its mass is 0.34.", "Holes, at a point near k = (0.1, 0.56, 0): the conductivity mass is 1.7, and α uses ⟨√m⟩² = 1.8. Summed over the polar modes, α is 2.88, and with a mean phonon of 29 meV the length √(ħ/2mω) is 8.5 Å. The polaron is bound by 85.8 meV, and its mass is 3.3. At 0.46 Å⁻¹ from this edge the band is still within 0.05 eV of it, where even the heaviest fitted mass would put it 0.24 eV away. So the band is flatter along that way than the model takes it to be, or has another valley there, and these carriers' values are rough."]}, "run_times": {"this_property": ["r²SCAN DFPT Γ-point phonons, permittivity and Born charges with their ground state (7 atoms, 5×5×5 k-mesh, further k-points of its own for the field's response): 21 s on 16 vCPUs (AMD EPYC).", "r²SCAN single point with band energies, 5 runs (7 atoms, 4×4×4 k-mesh): from 5 s (bands at 1 k-point) to 14 s (bands at 197 k-points) on 4 vCPUs (AMD EPYC), summing to 40 s.", "Together these used 8.3 vCPU-minutes."]}}